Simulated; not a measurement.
{"formula": "YHfGe4", "space_group": "Amm2", "property": "optical response and colour of a metal", "method": {"name": "r²SCAN", "program": "dft", "known_error": "In our tests on 21 metals, its reflectance near 633 nm missed the measured one by 4 percentage points in the median, but by 19 to 28 in copper, TiN and AuAl₂, and in an earlier test by 38 in VN."}, "notes": ["The spectrum is that of independent particles, without local fields or spin–orbit coupling. The free electrons' damping isn't calculated, but taken as 0.1 eV. The transitions between bands are smeared by 0.1 eV, and their lifetimes, which would smooth peaks and dips, are left out.", "A reflectance is a flat surface's at normal incidence, and the colour is that of its mirror reflection in daylight. They and ε are means over polarisations. The film is free-standing and has that mean ε, and the sunlight is AM1.5G. The sphere is far smaller than the wavelength, and a value for a range is a mean over photon energy.", "The lowest plasmon is taken as the first energy at which ε₁ rises through zero with an ε₂ under 2, or under 5 if that zero is sharp. The strongest peak of energy loss can lie far higher. Over 8 eV ε₁ often grazes zero, so the plasmon can be many eV wide, and another zero could have counted. Its energy hasn't been tested against measurement."], "structure": {"cell": {"a": 3.795, "b": 3.873, "c": 15.929}, "sites": [["Y", "2a", 0, 0, 0], ["Hf", "2b", 0.5, 0, 0.2153], ["Ge", "2a", 0, 0, 0.3533], ["Ge", "2a", 0, 0, 0.6716], ["Ge", "2b", 0.5, 0, 0.5674], ["Ge", "2b", 0.5, 0, 0.85]], "relaxed_in": "r²SCAN", "starting_structure": "a guess, made by putting other elements into another crystal's structure, and relaxing or resizing it with learned potentials"}, "values": {"unscreened_plasma_energy_of_free_electrons_eV": 4.12, "least_unscreened_plasma_energy_over_polarisations_eV": 2.29, "polarisation_of_plasmon_and_onset": "along a", "lowest_plasmon_eV": 16.84, "interband_onset_eV": null, "reflectance_percent": {"450 nm": 50, "550 nm": 52, "633 nm": 56, "650 nm": 57}, "permittivity_at_633_nm": {"ε1": -0.65, "ε2": 20}, "interband_ε2": {"0.5 eV": 58, "0.75 eV": 40, "1 eV": 37, "1.25 eV": 32, "1.5 eV": 29, "2 eV": 19, "3 eV": 16, "5 eV": 12}, "plasmonic_quality_−ε1/ε2_at_633_nm": 0.03, "colour_CIELAB": {"L*": 78, "a*": 2, "b*": 2, "C*": 3}, "sunlight_absorbed_by_an_opaque_piece_percent": 42, "daylight_through_a_10_nm_film_percent": 24, "width_of_hyperbolic_range_eV": 0.0, "absorption_of_a_small_sphere_in_water_um2_per_um3": {"400 to 700 nm": 13, "700 to 1350 nm": 4.1}, "mean_interband_ε2_from_800_to_2500_nm": 38}, "ground_state": {"method": "r²SCAN", "program": "dft", "energy_above_hull_meV_per_atom": 1, "magnetic_order": "none"}, "notes_on_the_results": {"notes": ["The free electrons' plasma energy is 4.12 eV (4.9 along a, 4.7 along b and 2.3 along c). The plasmon is given for light polarised along a, where the crystal conducts best. That polarisation's ε₁ first rises through zero at 2.43 eV, but with an ε₂ of 16 that is too damped to count as a plasmon. The lowest zero that is sharp, or has little loss, is the plasmon at 16.84 eV.", "For light polarised along a, the ε₂ of the transitions between bands is already over 1 at 0.3 eV, the lowest energy that is looked at, so no onset is given. A clear window, in which it stays under 1 just above the plasmon, is looked for only where the plasmon lies under 5 eV.", "At 633 nm, by axis, ε is −5.8 + 21i along a, −6.6 + 19i along b and 10 + 20i along c. Depending on the polarisation, it reflects 60% along a, 60% along b and 48% along c, a contrast of 12 points.", "The absorption of a small sphere of it in water has no strong, clear peak between 0.5 and 5 eV, but rises to 43 μm² per μm³ by 5 eV. The sphere's plasmon needs ε₁ near −3.5 and a small ε₂.", "From 0.31 eV to 2.57 eV, ε₁ is negative for one polarisation and positive for another, and that is the widest of several such stretches. But to count as hyperbolic it has to be larger in size than ε₂ in both, and no such range is 0.05 eV wide. Within that stretch it comes nearest at 0.65 eV, where ε is −25 + 68i along a, −37 + 62i along b and 14 + 24i along c."]}, "run_times": {"this_property": ["r²SCAN single point with independent-particle optics (6 atoms, 512 k-points, 256-point k-mesh for the optics, 92 bands, k·p interpolation between the k-points): 72 s on 4 vCPUs (AMD EPYC)."]}}